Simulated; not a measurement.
{"formula": "TeSeBr", "space_group": "Cmcm", "property": "relaxed structure and formation energy", "method": {"name": "r²SCAN+rVV10", "program": "dft", "known_error": "On crystals of molecules or chains in our tests, it missed measured formation enthalpies by 0.07 eV per atom and volumes by 3% on average. Its competing phases and elements may have used any of our builds. Put on one zero, their energies agreed within 0.13 meV per atom in nine of ten, but about one magnetic run in fifty ended in another state."}, "notes": ["The values with spin–orbit coupling rest on a further run, with no atom moved. All the others leave it out.", "The hull is built from a list of measured and predicted phases of these elements, in the same method. Most of those were relaxed by a learned potential and then loosely by DFT, which in a few left the potential's cell as it was.", "The states at the Fermi level are averaged over about 0.1 eV."], "caution": "Some of these results are doubtful; see the notes after them.", "structure": {"cell": {"a": 3.844, "b": 14.682, "c": 6.594}, "sites": [["Te", "4c", 0, 0.1897, 0.25], ["Se", "4c", 0, 0.8165, 0.25], ["Br", "4c", 0, 0.5459, 0.25]], "relaxed_in": "r²SCAN+rVV10", "before_relaxation": {"source": "a calculated one from the Alexandria database", "space_group": "Cmcm", "cell": {"a": 3.884, "b": 17.851, "c": 6.649}, "sites": [["Te", "4c", 0, 0.194, 0.25], ["Se", "4c", 0, 0.7985, 0.25], ["Br", "4c", 0, 0.5749, 0.25]]}}, "values": {"formation_energy_eV_per_atom": -0.124, "energy_above_hull_meV_per_atom": 53, "cohesive_energy_eV_per_atom": 2.35, "band_gap_eV": 0.0, "states_at_fermi_level_per_eV_per_atom": 0.25, "unenhanced_sommerfeld_coefficient_mJ_per_K2_per_mol_of_atoms": 0.59, "density_g_per_cm3": 5.11, "volume_Å3_per_atom": 31.02, "magnetic_order": "none", "formation_energy_with_spin_orbit_eV_per_atom": -0.121, "band_gap_with_spin_orbit_eV": 0.0, "states_at_fermi_level_with_spin_orbit_per_eV_per_atom": 0.25, "dimensions_of_bonding": 1, "is_polar": false, "nearest_neighbours_Å": {"Te–Se": 2.68, "Te–Br": 2.85}, "neighbours": {"Te": "2 Se at 2.68 Å and 2 Br at 2.85 Å [TeSe₂Br₂ square, angles 85 to 92°]", "Se": "2 Te at 2.68 Å (92° apart)", "Br": "2 Te at 2.85 Å (85° apart)"}, "lowest_mixture_of_other_formulas": [{"formula": "TeSe7Br2", "space_group": "Pnma", "share_of_atoms": 0.476, "formation_energy_eV_per_atom": -0.109, "structure_is_by_analogy": true}, {"formula": "Te2Br", "space_group": "Pnma", "share_of_atoms": 0.388, "formation_energy_eV_per_atom": -0.183, "structure_is_from": "the Materials Project"}, {"formula": "TeBr4", "space_group": "C2/c", "share_of_atoms": 0.136, "formation_energy_eV_per_atom": -0.4, "structure_is_from": "the Materials Project"}], "energy_above_that_mixture_meV_per_atom": 53}, "notes_on_the_results": {"notes": ["DFT reaches this structure both by itself and after a learned potential has taken the relaxation's first steps. No distortion of lower symmetry was looked for, except any that an order of spins or orbitals brings, so the crystal may be unstable against one.", "The crystal's relaxation moved far from the starting structure.", "Through its 2 Se and 2 Br, Te shares edges with 2 Te.", "The strongest bonds, judged by their lengths, form chains, and the shortest contact between those is Te–Se at 3.30 Å.", "The formation energy is relative to trigonal Te, trigonal Se and solid Br₂.", "Another structure of this formula, one from Alexandria in space group P-1, lies 30 meV per atom below the crystal. That structure has a formation energy of −0.154 eV per atom and 31.3 Å³ per atom, and is listed with 6 atoms in its primitive cell. On its own mesh of k-points, that structure's gap is 0.5 eV in r²SCAN+rVV10 (a full calculation, which looks between those k-points, may find it up to 1 eV narrower, or closed).", "No moments survive from a start with parallel spins."]}, "run_times": {"relaxation_and_ground_state": ["The learned potential PET-MAD, first guess at the structure, which DFT may not use (6 atoms): 6 s on 4 vCPUs (AMD EPYC).", "r²SCAN+rVV10 single point, 4 runs (6 atoms): from 11 s (162 k-points, light settings) to 29 s (48 k-points, spin-polarised) on 4 vCPUs (Intel Xeon), summing to 81 s.", "r²SCAN+rVV10 relaxation, 3 runs (6 atoms): from 15 s (240 k-points, 6 steps) to 28 s (200 k-points, 9 steps) on 16 vCPUs (Intel Xeon), summing to 61 s.", "r²SCAN+rVV10 relaxation, 2 runs (6 atoms): 22 s (80 k-points, 7 steps) and 23 s (60 k-points, 9 steps) on 4 vCPUs (Intel Xeon).", "r²SCAN+rVV10 single point with band energies (6 atoms, 240 k-points, bands at 217 k-points): 11 s on 16 vCPUs (Intel Xeon).", "r²SCAN+rVV10 single point with density of states (6 atoms, 135 k-points, 1,080-point k-mesh for the density of states): 11 s on 16 vCPUs (Intel Xeon).", "r²SCAN+rVV10+SOC single point with density of states (6 atoms, 135 k-points, 1,080-point k-mesh for the density of states): 31 s on 16 vCPUs (Intel Xeon).", "Together these used 39 vCPU-minutes."]}}